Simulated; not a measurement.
{"formula": "Sr2LaAgTe4", "space_group": "P2/m", "property": "band gap under pressure", "method": {"name": "r²SCAN+rVV10, from cells of slightly less and more volume with the shape and atoms relaxed, at 0 K", "program": "dft", "known_error": "In our tests of r²SCAN on nine mostly stiff crystals without moments, the gap's dE/d ln V was on average 1.0 eV from the measured one and its dE/dP 7 meV per GPa, though a soft crystal's error per GPa can be many times that."}, "notes": ["The slopes leave out spin–orbit coupling, which can change them.", "The remaining notes are on the crystal's structure and ground state.", "r²SCAN+rVV10 puts Cu's and Ag's filled d levels too high, so such a compound's gap is typically 0.6 to 1.1 eV too narrow, and can close."], "values": {"gap_slope_with_pressure_meV_per_GPa": -64.2, "gap_slope_with_log_volume_eV": 2.71, "least_direct_gap_slope_with_log_volume_eV": 2.1, "hydrostatic_bulk_modulus_GPa": 42.3}, "structure": {"cell": {"a": 7.902, "b": 4.625, "c": 7.989, "beta": 109.94}, "sites": [["Ag", "1a", 0, 0, 0], ["Sr", "1f", 0, 0.5, 0.5], ["Sr", "1g", 0.5, 0, 0.5], ["La", "1e", 0.5, 0.5, 0], ["Te", "2m", 0.2514, 0, 0.7587], ["Te", "2n", 0.2382, 0.5, 0.2306]], "relaxed_in": "r²SCAN+rVV10", "starting_structure": "a calculated one from the Alexandria database"}, "ground_state": {"method": "r²SCAN+rVV10", "program": "dft", "energy_above_hull_meV_per_atom": 107, "band_gap_eV": 0.88, "band_gap_with_spin_orbit_eV": 0.84, "magnetic_order": "none"}, "notes_on_the_results": {"notes": ["With 2% less and more volume (steps of 0.02 in ln V), and the shape and atoms relaxed, the pressure changes by +0.88 and −0.81 GPa, which is a bulk modulus of 42.3 GPa. Each 1% of volume changes a by 0.38%, b by 0.32% and c by 0.30%, and the angles too.", "The r²SCAN+rVV10 gap changes by −55 meV when squeezed and by +54 meV when stretched, so dE/d ln V is 2.71 eV and dE/dP is −64.2 meV per GPa.", "The least direct gap changes by −43 meV when squeezed and by +41 meV when stretched, so its dE/d ln V is 2.10 eV and its dE/dP is −49.8 meV per GPa."]}, "run_times": {"this_property": ["r²SCAN+rVV10 relaxation in a fixed cell, 7 runs (8 atoms, 128 k-points): from 9 s (1 step) to 19 s (3 steps) on 16 vCPUs (AMD EPYC), summing to 93 s.", "r²SCAN+rVV10 single point with band energies, 3 runs (8 atoms, bands at 47 k-points): from 7 s to 10 s (both of those: 80 k-points) on 16 vCPUs (AMD EPYC), summing to 25 s.", "Together these used 31 vCPU-minutes."]}}